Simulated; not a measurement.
{"formula": "Er2MgSe4", "space_group": "Fd-3m", "property": "point defect", "of": {"defect": "Er on Mg's site"}, "method": {"name": "HSE06 supercell at one k-point, with the atoms held where r²SCAN+rVV10 left them after a search in PBEsol, and corrected for its size, with the 4f electrons of Er held in the core, as many as Er³⁺ has", "program": "VASP 6.6.1, with our DFT code for the band gap and the permittivities, and pydefect 0.10.1 for the correction", "known_error": "This sort of defect wasn't checked systematically, but donors' levels deeper than 0.1 eV were 0.3 eV from measured ones on average, and anion vacancies' 0.5 eV; any level at which the 4f shell of Er gains or loses an electron is missing, and so is any charge that needs one."}, "notes": ["Charges from +1 to −1 were calculated, in a supercell of 56 atoms whose images lie 11.5 Å apart. There, at one mean-value k-point, away from Γ, VASP relaxed nine defect structures with PBEsol, and then, with r²SCAN+rVV10, the best at each charge that the defect held. A relaxation stops, often at its first step in the second functional, once it is predicted to gain under 4 meV more in the first or 8 meV in the second, and that gain is counted. One that runs out of steps may have up to 50 meV left. The size correction (after Kumagai and Oba) uses a static permittivity of 12.3.", "Only the nearest neighbours are listed, so longer bonds may be left out.", "A shallow level's depth isn't the hybrid's own, since the model takes its mass and permittivity from the study in r²SCAN.", "The remaining notes are on the crystal's structure and ground state.", "Er is calculated as trivalent, with its 4f electrons held in the core, so their moment and levels are left out. Its PAW file is pslibrary's, regenerated with an added f projector that was set by agreement with VASP.", "The gap in r²SCAN+rVV10 is typically 20 to 30% too narrow, by our tests."], "caution": "Some of these results are doubtful; see the notes after them.", "structure": {"origin_choice": 2, "cell": {"a": 11.488}, "sites": [["Er", "16c", 0, 0, 0], ["Mg", "8b", 0.375, 0.375, 0.375], ["Se", "32e", 0.2452, 0.2452, 0.2452]], "relaxed_in": "r²SCAN+rVV10", "starting_structure": "a calculated one from the Materials Project"}, "values": {"host_band_gap_eV": 2.18, "stable_charges": [1, 0], "transition_levels": [{"charges": "+1/0", "above_valence_band_eV": 2.15, "below_conduction_band_eV": 0.03, "kind": "shallow donor"}]}, "ground_state": {"method": "r²SCAN+rVV10", "program": "our DFT code", "energy_above_hull_meV_per_atom": 4, "magnetic_order_without_4f_moments": "none"}, "notes_on_the_results": {"notes": ["VASP then ran HSE06 on two of the defect's structures and on the perfect cell, with the atoms held. Those are the states that were stable in r²SCAN or might become so, and the hybrid hasn't tested any other charge. The valence-band top is the perfect cell's highest level, moved by r²SCAN's step from its k-point to the true top, and the gap of 2.2 eV is HSE06's by our DFT code. The 4f electrons of Er are held in the core, so any band edge, level or trapping that they would bring is left out.", "As the Fermi level rises through the gap, the defect's charge goes from +1 to 0. (+1/0) is shallow: no deeper state of its electron was found, and a hydrogen-like model with a calculated band mass of 0.38 free-electron masses binds it by roughly 0.034 eV. No negative state was found to be stable in the gap.", "Counting from the valence-band top, the study from r²SCAN+rVV10's energies, in the same gap, has (+1/0) shallow, about 0.034 eV from the conduction-band bottom by a hydrogen-like model.", "At a charge of +1, it has 4 Se at 2.65 Å, where Mg had 4 Se at 2.58 Å.", "In HSE06 some of the charge is in a band at a charge of 0, so that state is left out.", "At a charge of −1 the extra electrons spread widely from each of the search's usual starting structures that settled in PBEsol, whose conduction band lies too low. So three distorted starting structures were relaxed again at a k-point where that band lies 0.70 eV higher. None gave a settled structure with those electrons localised in the gap. A DX centre isn't ruled out.", "These further numbers aren't settled. A state at a charge of 0 isn't counted, since some of the charge is in a band. If it is counted, then by HSE06's own states, at +1 and 0, (+1/0) lies 0.27 eV inside the conduction band. The energy of so spread an electron depends on the cell. At its one k-point, the perfect crystal's lowest empty level lies 0.45 eV above the conduction-band bottom, and the electron gains up to 0.09 eV by exchange with itself.", "The remaining notes are on the crystal's structure and ground state.", "Learned potentials relaxed some other structures of this formula and put them higher, and DFT didn't calculate them, so one may still be lower."]}, "run_times": {"this_property": ["Our DFT code, r²SCAN single point, 2 runs (14 atoms): 7 s (3×3×3 k-mesh) and 19 s (5×5×5 k-mesh) on 4 vCPUs.", "Our DFT code, r²SCAN single point with band energies, 3 runs (14 atoms): from 10 s (3×3×3 k-mesh, bands at 2 k-points) to 14 s (3×3×3 k-mesh, bands at 22 k-points) on 4 vCPUs, summing to 36 s.", "Our DFT code, HSE06 single point (14 atoms, 3×3×3 k-mesh): 22 s on 16 vCPUs (AMD EPYC).", "Our DFT code, r²SCAN DFPT Γ-point phonons, permittivity and Born charges with their ground state (14 atoms, 4×4×4 k-mesh, 6×6×6 k-mesh for the field's response in a reduced basis): 4.2 min on 16 vCPUs (AMD EPYC).", "pydefect, finite-size charge corrections, 9 runs: 2 to 3 s each on 4 vCPUs, summing to 20 s.", "Its runs, timed or not, include those on the perfect crystal, and the semilocal search for the defect's structures."]}}